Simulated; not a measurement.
{"formula": "RbCaInF6", "space_group": "Imma", "property": "electric field gradients and quadrupole couplings", "method": {"name": "r²SCAN", "program": "dft", "known_error": "In our tests on 74 crystals, 83 quadrupole couplings of various elements lay typically 10% from the measured ones, and within 25% four times in five, though small ones can be far off."}, "notes": ["The gradients are for atoms at rest. Vzz is the tensor's principal value of largest size. A coupling is the size of eQVzz/h, for the isotope's tabulated quadrupole moment Q (Stone, IAEA, INDC(NDS)-0833, 2021). A site's number counts its element's sites in the structure's order.", "Spin–orbit coupling is left out, which can move the gradients at and beside In. In our tests it moved some heavy elements' by next to nothing, and Bi's in Bi₂Se₃ by over half.", "The remaining notes are on the crystal's structure and ground state.", "The gap of a halide in r²SCAN is typically 25 to 35% too narrow, by our tests."], "values": {"sites": {"Rb": {"Vzz_1e21_V_per_m2": -3.31, "asymmetry": 0.43, "isotope": "87Rb", "quadrupole_coupling_size_MHz": 10.7, "highest_NQR_line_MHz": 5.5}, "Ca": {"Vzz_1e21_V_per_m2": -3.19, "asymmetry": 0.54, "isotope": "43Ca", "quadrupole_coupling_size_MHz": 3.15, "highest_NQR_line_MHz": 0.654}, "In": {"Vzz_1e21_V_per_m2": 6.04, "asymmetry": 0.53, "Vzz_axis": "towards a neighbouring F", "isotope": "115In", "quadrupole_coupling_size_MHz": 113, "highest_NQR_line_MHz": 18.4}, "F1": {"Vzz_1e21_V_per_m2": 0.97, "asymmetry": 0.33}, "F2": {"Vzz_1e21_V_per_m2": 9.85, "asymmetry": 0.25}, "F3": {"Vzz_1e21_V_per_m2": 7.22, "asymmetry": 0.25}}}, "structure": {"cell": {"a": 7.828, "b": 7.983, "c": 11.452}, "sites": [["Rb", "4e", 0, 0.25, 0.5764], ["Ca", "4c", 0.25, 0.25, 0.25], ["In", "4a", 0, 0, 0], ["F", "4e", 0, 0.25, 0.3371], ["F", "4e", 0, 0.25, 0.9435], ["F", "16j", 0.1913, 0.0472, 0.119]], "relaxed_in": "r²SCAN", "starting_structure": "a calculated one from the Alexandria database"}, "ground_state": {"method": "r²SCAN", "program": "dft", "energy_above_hull_meV_per_atom": 72, "magnetic_order": "none"}, "notes_on_the_results": {"notes": ["By Löwdin's projections, In's p orbital along the axis of Vzz holds 0.32 electrons, and the two across it 0.33 each on average. These counts move charge from anions to cations, so they compare only between sites with like neighbours, and to about 0.03 electron. In our tests an imbalance of under 0.2 electron followed the gradient poorly."]}, "run_times": {"this_property": ["r²SCAN single point with electric field gradients (18 atoms, 5×5×5 k-mesh): 29 s on 4 vCPUs (Intel Xeon).", "r²SCAN single point (18 atoms, 5×5×5 k-mesh): 50 s on 4 vCPUs (Intel Xeon).", "Together these used 5.3 vCPU-minutes."]}}